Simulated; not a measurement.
{"formula": "Ti3Fe3N", "space_group": "Fd-3m", "property": "plasma frequency and Fermi velocity", "method": {"name": "r²SCAN", "program": "The DFT code and BoltzTraP2 26.3.1", "known_error": "In our tests on 28 metals, its plasma frequencies missed the measured ones by 13% in the median and were mostly too high, most of all in the magnets Fe and FeSn, at 1.7 and 2.6 times the measured."}, "notes": ["BoltzTraP2 interpolated the bands from 165 irreducible k-points. The sums over the Fermi surface are at 300 K, without spin–orbit coupling. The plasma frequency is Drude's, unscreened. All electrons are taken to have one mean free path λ, which isn't calculated. Correlations that make electrons heavier are left out.", "These are the figures of the magnetic order that is given, and can change much with that order.", "The remaining notes are on the crystal's structure and ground state.", "r²SCAN can give a metal moments that are too large, or that the real one lacks, and can choose the wrong order."], "values": {"plasma_frequency_eV": 1.61, "rms_fermi_velocity_1e5_m_per_s": 1.58, "resistivity_times_mean_free_path_1e-16_ohm_m2": 35.3, "spin_polarisation_of_current_percent": 45}, "structure": {"origin_choice": 2, "cell": {"a": 11.134}, "sites": [["Ti", "48f", 0.4348, 0.125, 0.125], ["Fe", "16c", 0, 0, 0], ["Fe", "32e", 0.2062, 0.2062, 0.2062], ["N", "16d", 0.5, 0.5, 0.5]], "relaxed_in": "r²SCAN", "starting_structure": "a calculated one from the Alexandria database"}, "ground_state": {"method": "r²SCAN", "program": "dft", "energy_above_hull_meV_per_atom": 7, "magnetic_order": "ferromagnetic"}, "notes_on_the_results": {"notes": ["The mean plasma frequency is 1.37 eV for the majority spin and 0.84 eV for the minority spin, which add in squares. In these sums the two spins have 0.24 and 0.25 states per eV and atom, with root-mean-square velocities of 1.91 and 1.17 × 10⁵ m/s. With one relaxation time, the current's spin polarisation is 45%, in favour of the majority spin."]}, "run_times": {"this_property": ["r²SCAN single point with band energies, 10 runs (28 atoms, 7×7×7 k-mesh, spin-polarised): from 34 s (bands at 72 k-points) to 2.8 min (bands at 160 k-points) on 16 vCPUs, summing to 18 min.", "BoltzTraP2, band interpolation and Boltzmann transport, 4 runs (28 atoms, 22 bands): from 5 s (16 irreducible k-points) to 12 s (165 irreducible k-points) on 4 vCPUs (AMD EPYC), summing to 31 s.", "Together these used 4.8 vCPU-hours."]}}